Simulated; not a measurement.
{"formula": "SrHgO2", "space_group": "R-3m", "property": "relaxed structure and formation energy", "method": {"name": "r²SCAN", "program": "our DFT code", "known_error": "On oxides and halides in our tests, it missed measured formation enthalpies by 0.07 eV per atom and volumes by 1% on average. Its competing phases and elements may have used one too. Put on one zero, their energies agreed within 0.13 meV per atom in nine of ten, but about one magnetic run in fifty ended in another state."}, "notes": ["A learned potential took the relaxation's first steps, and DFT finished it. No distortion of lower symmetry was looked for, except any that an order of spins or orbitals brings, so the crystal may be unstable against one.", "The values with spin–orbit coupling rest on a further run, with no atom moved. All the others leave it out. In our tests on six compounds, our DFT code and VASP differed by 0.01 eV per atom on average in the coupling's effect on the formation energy.", "The hull is built from a list of measured and predicted phases of these elements, in the same method. Most of those were relaxed by a learned potential and then loosely by DFT, which in a few left the potential's cell as it was.", "The formation energy is relative to fcc Sr (ferromagnetic in r²SCAN, unlike the real metal; the moments lower that metal by about 8 meV per Sr atom), solid Hg and O₂ molecules.", "The relaxed crystal is itself among the listed phases, one from the Materials Project.", "The gap in r²SCAN is typically 20 to 30% too narrow, by our tests."], "values": {"formation_energy_eV_per_atom": -1.85, "energy_above_hull_meV_per_atom": 0, "cohesive_energy_eV_per_atom": 3.84, "band_gap_eV": 2.85, "gap_is_direct": false, "least_direct_gap_eV": 3.3, "density_g_per_cm3": 6.58, "volume_Å3_per_atom": 20.21, "magnetic_order": "none", "formation_energy_with_spin_orbit_eV_per_atom": -1.864, "band_gap_with_spin_orbit_eV": 2.82, "least_direct_gap_with_spin_orbit_eV": 3.22, "dimensions_of_bonding": 3, "is_polar": false, "nearest_neighbours_Å": {"Hg–O": 1.96, "Sr–O": 2.52}, "neighbours": {"Sr": "6 O at 2.52 Å [SrO₆ octahedron, angles 81 to 99°]", "Hg": "2 O at 1.96 Å (180° apart)", "O": "1 Hg at 1.96 Å and 3 Sr at 2.52 Å"}, "shortest_distances_of_other_pairs_Å": {"Sr–Sr": 3.83, "Hg–Hg": 3.83, "Sr–Hg": 3.87}, "lowest_mixture_of_other_formulas": [{"formula": "HgO", "space_group": "Pnma", "share_of_atoms": 0.5, "formation_energy_eV_per_atom": -0.403, "structure_is_from": "the Materials Project"}, {"formula": "SrO", "space_group": "Fm-3m", "share_of_atoms": 0.5, "formation_energy_eV_per_atom": -2.976, "structure_is_from": "the Materials Project"}], "energy_above_that_mixture_meV_per_atom": -161}, "measured": ["Measured at an unlisted temperature, in space group P3_221: a = 3.833 Å and c = 18.990 Å (Soll and Müller-Buschbaum, Journal of the Less Common Metals, 1991; COD 2002576). The relaxed volume is 0.4% larger. The relaxed crystal is more symmetric than the measured one: its cell's shape differs by strains of up to 0.2%, and its atoms are displaced by up to 0.16 Å. The measured crystal has three times as many atoms in its primitive cell.", "Measured on SrHgO2 (P3221): volume 20.14 Å³/atom (diffraction)."], "structure": {"cell": {"a": 3.833, "c": 19.06}, "sites": [["Sr", "3a", 0, 0, 0], ["Hg", "3b", 0, 0, 0.5], ["O", "6c", 0, 0, 0.3969]], "relaxed_in": "r²SCAN", "before_relaxation": {"source": "a calculated one from the Materials Project", "space_group": "R-3m", "cell": {"a": 3.848, "c": 19.125}, "sites": [["Sr", "3a", 0, 0, 0], ["Hg", "3b", 0, 0, 0.5], ["O", "6c", 0, 0, 0.3963]]}}, "notes_on_the_results": {"notes": ["Through its 6 O, Sr shares edges with 6 Sr. That count leaves out Hg.", "Learned potentials relaxed some other structures of this formula and put them higher, and DFT didn't calculate them. The nearest is in space group Pnma, and is estimated to lie about 145 meV per atom higher.", "No moments survive from a start with parallel spins.", "The band gap is indirect, from the zone-boundary point k = (0, 0, 1.5) to Γ. The least direct gap lies at the zone-boundary point k = (0.5, 0, 0.5). Here k is in the reciprocal axes of the conventional cell."]}, "run_times": {"relaxation_and_ground_state": ["The learned potential PET-MAD, first guess at the structure, which DFT may not use (4 atoms): 9 s on 4 vCPUs (AMD EPYC).", "Our DFT code, r²SCAN single point, 3 runs (4 atoms): from 4 s (75 k-points) to 6 s (500 k-points) on 4 vCPUs (AMD EPYC), summing to 15 s.", "Our DFT code, r²SCAN relaxation (4 atoms, 108 k-points, 4 steps): 6 s on 4 vCPUs (AMD EPYC).", "Our DFT code, r²SCAN single point with band energies, 2 runs (4 atoms, 108 k-points): 5 s (bands at 11 k-points) and 6 s (bands at 89 k-points) on 4 vCPUs (AMD EPYC).", "Our DFT code, r²SCAN+SOC single point with band energies (4 atoms, 75 k-points, bands at 9 k-points): 7 s on 4 vCPUs (AMD EPYC).", "Together these used 3.2 vCPU-minutes."]}}